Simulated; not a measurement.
{"formula": "In6WO12", "space_group": "R-3", "property": "Raman spectrum", "method": {"name": "harmonic modes at Γ, from force constants, Born charges and Raman tensors by perturbation theory in r²SCAN, with Placzek's formula for a powder's areas at 532 nm and 300 K, off resonance", "program": "The DFT code, with our own scripts for the modes, their symmetries and their areas", "known_error": "In our tests on 40 insulators, half of 110 measured Raman lines were met within 1.4%, and nine in ten within 7%; the line of largest area was the one that is measured strongest in 8 of 10 crystals (whose spectra we took from memory), and no efficiency was set against a measured one."}, "notes": ["Strongest means of largest area. Widths aren't calculated, and a narrow line may stand taller.", "The values leave out spin–orbit coupling.", "The remaining notes are on the crystal's structure and ground state.", "The gap in r²SCAN is typically 20 to 30% too narrow, by our tests."], "caution": "Some of these results are doubtful; see the notes after them.", "values": {"lines_allowed_by_symmetry": 18, "strongest_line_cm-1": 819, "strongest_line_percent_of_area": 24, "strongest_line_efficiency_1e-9_per_cm_per_sr": 200, "total_efficiency_1e-9_per_cm_per_sr": 840, "lines": [{"frequency_cm-1": 97, "symmetry": "Eg", "area_percent_of_strongest": 22, "kinetic_energy_and_motion": "In 93%"}, {"frequency_cm-1": 122, "symmetry": "Ag", "area_percent_of_strongest": 42, "kinetic_energy_and_motion": "In 72%, O 28%"}, {"frequency_cm-1": 129, "symmetry": "Ag", "area_percent_of_strongest": 4, "kinetic_energy_and_motion": "In 98%"}, {"frequency_cm-1": 140, "symmetry": "Eg", "area_percent_of_strongest": 50, "kinetic_energy_and_motion": "In 87%"}, {"frequency_cm-1": 181, "symmetry": "Ag", "area_percent_of_strongest": 5, "kinetic_energy_and_motion": "In 88%"}, {"frequency_cm-1": 202, "symmetry": "Eg", "area_percent_of_strongest": 21, "kinetic_energy_and_motion": "O 57%, In 43%"}, {"frequency_cm-1": 228, "symmetry": "Ag", "area_percent_of_strongest": 6, "kinetic_energy_and_motion": "O 66%, In 34%"}, {"frequency_cm-1": 266, "symmetry": "Eg", "area_percent_of_strongest": 10, "kinetic_energy_and_motion": "In 62%, O 38%"}, {"frequency_cm-1": 343, "symmetry": "Ag", "area_percent_of_strongest": 74, "kinetic_energy_and_motion": "O 100%"}, {"frequency_cm-1": 343, "symmetry": "Eg", "area_percent_of_strongest": 19, "kinetic_energy_and_motion": "O 97%"}, {"frequency_cm-1": 412, "symmetry": "Eg", "area_percent_of_strongest": 21, "kinetic_energy_and_motion": "O 92%"}, {"frequency_cm-1": 453, "symmetry": "Eg", "area_percent_of_strongest": 7, "kinetic_energy_and_motion": "O 97%"}, {"frequency_cm-1": 458, "symmetry": "Ag", "area_percent_of_strongest": 19, "kinetic_energy_and_motion": "O 99%"}, {"frequency_cm-1": 490, "symmetry": "Ag", "area_percent_of_strongest": 13, "kinetic_energy_and_motion": "O 100%"}, {"frequency_cm-1": 576, "symmetry": "Eg", "area_percent_of_strongest": 1, "kinetic_energy_and_motion": "O 99%"}, {"frequency_cm-1": 625, "symmetry": "Ag", "area_percent_of_strongest": "<1", "kinetic_energy_and_motion": "O 94%"}, {"frequency_cm-1": 680, "symmetry": "Eg", "area_percent_of_strongest": 9, "kinetic_energy_and_motion": "O 99%"}, {"frequency_cm-1": 819, "symmetry": "Ag", "area_percent_of_strongest": 100, "kinetic_energy_and_motion": "O 100%; stretches W–O"}], "optical_modes_by_where_symmetry_allows_them": {"Raman": "9Ag + 9Eg", "infrared": "9Au + 9Eu"}, "mean_electronic_permittivity": 4.82}, "structure": {"cell": {"a": 9.517, "c": 8.951}, "sites": [["In", "18f", 0.0331, 0.2492, 0.6442], ["W", "3a", 0, 0, 0], ["O", "18f", 0.0167, 0.1766, 0.8813], ["O", "18f", 0.0193, 0.2186, 0.3945]], "relaxed_in": "r²SCAN", "starting_structure": "a measured one from the Crystallography Open Database"}, "ground_state": {"method": "r²SCAN", "program": "dft", "energy_above_hull_meV_per_atom": 7, "magnetic_order": "none"}, "notes_on_the_results": {"notes": ["With a least direct gap of only 2.76 eV in r²SCAN, the Raman strengths are rough, and in our test a gap of 1.2 eV gave ZnO the wrong strongest line. They grow fast as a gap narrows, so any error in the gap shows in them, and a laser of 2.33 eV that is near the real gap, or above it, gives other strengths, by resonance.", "A separate calculation of its harmonic spectrum, by frozen waves, found no imaginary mode at its own wavevectors."]}, "run_times": {"this_property": ["r²SCAN DFPT Γ-point phonons, permittivity and Born charges with their ground state (19 atoms, 81 k-points, 81-point k-mesh for the density and further k-points of its own for the field's response): 52 s on 16 vCPUs (AMD EPYC).", "r²SCAN DFPT Raman tensors and χ⁽²⁾ with their ground state (19 atoms, 4×4×4 k-mesh, 5×5×5 k-mesh for the density and further k-points of its own for the field's response): 2.7 min on 16 vCPUs (AMD EPYC).", "Together these used 57 vCPU-minutes."]}}